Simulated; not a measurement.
{"formula": "IrSbS", "space_group": "Pca2_1", "property": "electric field gradients and quadrupole couplings", "method": {"name": "r²SCAN", "program": "dft", "known_error": "These runs use's own PAW data, which differ from the ground state's."}, "notes": ["The gradients are for atoms at rest. Vzz is the tensor's principal value of largest size. A coupling is the size of eQVzz/h, for the isotope's tabulated quadrupole moment Q (Stone, IAEA, INDC(NDS)-0833, 2021).", "Spin–orbit coupling is left out, which can move the gradients at and beside Ir and Sb. In our tests it moved some heavy elements' by next to nothing, and Bi's in Bi₂Se₃ by over half.", "The remaining notes are on the crystal's structure and ground state.", "The gap in r²SCAN is typically 20 to 30% too narrow, by our tests."], "structure": {"cell": {"a": 6.079, "b": 6.066, "c": 6.079}, "sites": [["Ir", "4a", 0.0093, 0.2347, 0], ["Sb", "4a", 0.1194, 0.6344, 0.1166], ["S", "4a", 0.118, 0.1266, 0.3795]], "relaxed_in": "r²SCAN", "starting_structure": "a calculated one from the Materials Project"}, "values": {"sites": {"Ir": {"Vzz_1e21_V_per_m2": -6.85, "asymmetry": 0.51, "Vzz_axis": "at 49° to its shortest bond (to S)", "isotope": "191Ir", "quadrupole_coupling_size_MHz": 135, "highest_NQR_line_MHz": 70.4}, "Sb": {"Vzz_1e21_V_per_m2": 42.1, "asymmetry": 0.06, "isotope": "121Sb", "quadrupole_coupling_size_MHz": 553, "highest_NQR_line_MHz": 166}, "S": {"Vzz_1e21_V_per_m2": 2.4, "asymmetry": 0.42, "isotope": "33S", "quadrupole_coupling_size_MHz": 4.02, "highest_NQR_line_MHz": 2.07}}}, "ground_state": {"method": "r²SCAN", "program": "dft", "energy_above_hull_meV_per_atom": 0, "magnetic_order": "none"}, "notes_on_the_results": {"notes": ["By Löwdin's projections in the DFT code, Ir's d orbitals hold 8.07 electrons, and dxy + dx²−y² − (dxz + dyz)/2 − dz² is −0.13, with z along the axis of Vzz. These counts move charge from anions to cations, so they compare only between sites with like neighbours, and to about 0.03 electron. A positive imbalance makes Vzz more positive, but uneven p orbitals, which aren't counted, often outweigh it.", "The gradient at Ir is less sure than the known error says."]}, "run_times": {"this_property": ["r²SCAN single point with electric field gradients (12 atoms, 200 k-points): 39 s on 4 vCPUs (Intel Xeon).", "r²SCAN single point (12 atoms, 200 k-points): 25 s on 4 vCPUs (AMD EPYC).", "Together these used 4.3 vCPU-minutes."]}}